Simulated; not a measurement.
{"formula": "Bi2O3(SeO4)", "space_group": "P1", "property": "refractive index and optical absorption", "method": {"name": "r²SCAN by independent particles, moved to HSE06's gap, without excitons, local fields, phonons or spin–orbit coupling", "program": "dft", "known_error": "We have no test on magnets, and in our tests on 54 other crystals with direct gaps over 1.2 eV, it missed the refractive index measured below the gap by 3% on average."}, "notes": ["The onsets share the error of HSE06's gap. We have no test on such magnets, and in our tests on 44 magnetic insulators of 3d metals HSE06 missed the measured gap by 0.7 eV on average.", "Coordinates of k are in the reciprocal axes of the conventional cell.", "The remaining notes are on the crystal's structure and ground state.", "Where the moments lie on non-metals, the gap in r²SCAN can be far narrower than a hybrid functional's.", "r²SCAN can choose the wrong magnetic order, or give one to a crystal that really has none."], "caution": "The crystal's structure or ground state is in some doubt; see the notes after the results.", "values": {"refractive_index_at_long_wavelengths": 2.33, "electronic_permittivity": 5.45, "refractive_index_at_589_nm": 2.76, "refractive_index_at_589_nm_by_polarisation": {"nearly perpendicular to the ac plane": 2.51, "at 8° from a": 2.55, "nearly perpendicular to the ab plane": 3.16}, "birefringence_at_long_wavelengths": 0.273, "birefringence_at_589_nm": 0.659, "abbe_number": null, "onset_of_direct_absorption_at_1_per_μm_eV": 1.84, "onset_above_band_gap_eV": 0.18, "onset_of_direct_absorption_at_10_per_μm_eV": 2.17, "direct_absorption_at_589_nm_per_μm": 5.9, "efficiency_of_an_ideal_solar_cell_0.5_μm_thick_by_direct_absorption_percent": 22.9}, "structure": {"cell": {"a": 5.902, "b": 8.002, "c": 12.654, "alpha": 89.99, "beta": 90, "gamma": 77.17}, "sites": [["Bi", "1a", 0, 0, 0], ["Bi", "1a", 0.0547, 0.2858, 0.2572], ["Bi", "1a", 0.1538, 0.6873, 0.7573], ["Bi", "1a", 0.2127, 0.9711, 0.4995], ["Bi", "1a", 0.5076, 0.9957, 0.735], ["Bi", "1a", 0.5641, 0.3025, 0.4725], ["Bi", "1a", 0.6445, 0.6706, 0.9725], ["Bi", "1a", 0.7015, 0.9767, 0.2348], ["Se", "1a", 0.3519, 0.3005, 0.9511], ["Se", "1a", 0.4114, 0.6257, 0.2307], ["Se", "1a", 0.7993, 0.3457, 0.7308], ["Se", "1a", 0.8584, 0.6722, 0.4507], ["O", "1a", 0.0338, 0.3225, 0.6574], ["O", "1a", 0.0804, 0.6677, 0.5286], ["O", "1a", 0.1312, 0.3017, 0.0293], ["O", "1a", 0.178, 0.6491, 0.1562], ["O", "1a", 0.2267, 0.9078, 0.6715], ["O", "1a", 0.2951, 0.1791, 0.8478], ["O", "1a", 0.3074, 0.1627, 0.3751], ["O", "1a", 0.3079, 0.8096, 0.0436], ["O", "1a", 0.35, 0.4949, 0.9076], ["O", "1a", 0.3598, 0.51, 0.3308], ["O", "1a", 0.418, 0.1702, 0.2008], ["O", "1a", 0.4195, 0.8202, 0.8491], ["O", "1a", 0.4439, 0.8166, 0.2801], ["O", "1a", 0.4594, 0.1013, 0.5802], ["O", "1a", 0.5615, 0.4323, 0.666], ["O", "1a", 0.6027, 0.2213, 0.0044], ["O", "1a", 0.6091, 0.752, 0.5052], ["O", "1a", 0.6496, 0.5386, 0.1664], ["O", "1a", 0.7533, 0.8698, 0.0804], ["O", "1a", 0.7676, 0.1535, 0.7789], ["O", "1a", 0.7882, 0.1529, 0.3489], ["O", "1a", 0.7898, 0.8003, 0.7007], ["O", "1a", 0.8475, 0.4609, 0.8318], ["O", "1a", 0.8553, 0.4798, 0.4055], ["O", "1a", 0.9009, 0.8105, 0.8749], ["O", "1a", 0.9082, 0.1681, 0.5385], ["O", "1a", 0.9155, 0.795, 0.3481], ["O", "1a", 0.9811, 0.0658, 0.1714]], "relaxed_in": "r²SCAN", "starting_structure": "a calculated one from the Materials Project"}, "ground_state": {"method": "r²SCAN", "program": "dft", "energy_above_hull_meV_per_atom": 201, "magnetic_order": "ferrimagnetic", "kind_of_order_is_decided_in_this_method": false}, "notes_on_the_results": {"notes": ["Every transition is moved up by 0.85 eV, which makes the least direct gap 1.84 eV, as in HSE06. The band gap in HSE06 is 1.66 eV, and without phonons nothing is absorbed between the two.", "The transition across r²SCAN's least direct gap, at the zone-boundary point k = (0, 0, 0.5), is weak: its Kane energy 2|p|²/m is 0.04 eV, as a mean over polarisations. No transition at that point up to 3.0 eV higher has a mean Kane energy of 1 eV.", "The polarisations' onsets lie close together: their spread, from where one reaches 1 per μm to where all do, is 0.05 eV.", "Up to 9 eV, the mean ε₂, smoothed by 0.1 eV, has peaks of 3.9 at 2.7 eV, 3.6 at 3.5 eV and 5.0 at 8.0 eV.", "Light of 589 nm lies above the direct gap, so the index there is the real part of a complex one, which we haven't tested and which can change fast with the wavelength. The mean index doesn't rise from 656 nm to 486, where it is 2.85 and 2.71, so it has no Abbe number.", "Sunlight (AM1.5G) offers 23.7 mA/cm² above the band gap of 1.66 eV, of which a film 500 nm thick on a mirror, with no reflection at its front, absorbs 18.4 by direct transitions. With only the radiative loss of a perfect absorber with that gap, a film's efficiency would be 22.9%.", "In a magnet one shift for all transitions is crude, and those within an ion's own shell, which colour many such crystals, are missing. Local fields, which are strong in a molecule or a molecular ion, would lower the index most along its bonds, and can halve the birefringence. If p, d or f levels of Bi form a band edge, spin–orbit coupling mixes them, which can brighten a weak or forbidden transition, though not one that parity forbids.", "The remaining notes are on the crystal's structure and ground state.", "The crystal's structure is within 0.1 Å of space group P2_1.", "The crystal's relaxation began in space group P2_1/c with 40 atoms in the primitive cell, and didn't keep that symmetry.", "Started from a learned potential's guess instead, DFT relaxes the crystal into another form, with space group P2_1/c and 14.99 Å³ per atom, which is 108 meV per atom lower.", "Another structure of this formula, one from the Materials Project in space group P2_1/c, lies 117 meV per atom below the crystal.", "The magnetic order is undecided, since a start with parallel spins from this structure ends lower.", "Against the structure on which the magnetic orders were first compared, the lowest one's relaxation shifts atoms by up to 0.54 Å.", "Relaxed from the crystal's structure, a start with parallel spins ends as low or lower, so the magnetic order is in doubt."]}, "run_times": {"this_property": ["HSE06 single point with band energies (40 atoms, 16 k-points, bands at 4 k-points, spin-polarised): 1.8 min on 32 vCPUs (AMD EPYC).", "r²SCAN single point with independent-particle optics (40 atoms, 80 k-points, 40-point k-mesh for the optics, 300 bands, k·p interpolation between the k-points, spin-polarised): 5.0 min on 16 vCPUs (AMD EPYC).", "r²SCAN single point with independent-particle optics (40 atoms, 80 k-points, 1 k-point for the optics, 52 empty bands, spin-polarised): 4.9 min on 16 vCPUs (AMD EPYC).", "Together these used 3.6 vCPU-hours."]}}